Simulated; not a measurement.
{"formula": "Sr2V2O7", "space_group": "C2/m", "property": "doping limits", "method": {"name": "r²SCAN supercells of the charged native defects, at one k-point, corrected for their size, and set against HSE06's band edges", "program": "VASP 6.6.1, with our DFT code for the band edges and the permittivity, and pydefect 0.10.1 for the correction", "known_error": "Where two crystals' limits differed by 0.75 eV or more, the one with the lower value had reached the higher measured carrier density in 26 of 26 p-type pairs, mostly against three oxides, and 36 of 47 n-type ones, and in wide gaps the limits can be too hopeful by 0.7 eV or more."}, "notes": ["The limits are from vacancies of Sr, V and O; the vacancy of a whole V₂O₇ ion; interstitial Sr, V and O; the antisites O on Sr, O on V, Sr on O, V on O and V on Sr. Net charges are in brackets, with any spin. With its electrons paired, each is taken at its usual charges, or, if it has none, at growing charges of both signs, up to one that is too great for it, and beyond 4 only as far as its ions' full charges lead. Unpaired electrons are tried where one of those states has a level for them. A listed state needn't be the defect's stable one anywhere in the gap, and at a high charge may include carriers that the host traps beside it. No molecular ion was calculated as an interstitial. The supercell has 55 atoms, and its images lie 9.7 Å apart. There, at one mean-value k-point, away from Γ, VASP relaxed 96 defect structures with PBEsol, and then, with r²SCAN, each defect's best at each charge that it held. A relaxation stops, often at its first step in the second functional, once it is predicted to gain under 4 meV more in the first or 8 meV in the second, and that gain is counted. One that runs out of steps may have up to 50 meV left. The size correction (after Kumagai and Oba) uses a static permittivity of 7.9 to 9.2 by axis.", "A limit is the Fermi level at which the first of these native defects costs nothing, and says nothing of whether a dopant dissolves or is shallow.", "Aligned by the mean electrostatic potential, HSE06's valence-band top lies 0.70 eV below r²SCAN's, and its conduction-band bottom 0.53 eV above r²SCAN's, whose gap is 3.66 eV with the supercell's settings. HSE06 can make a gap this wide too narrow, and both limits too hopeful. In our tests the limits were up to 0.7 eV too hopeful in main-group oxides and nitrides, and the gaps fell shortest in salts, while those of titanates and a tantalate were about right. The chemical potentials are bounded by the crystal's competing phases, calculated in our DFT code with r²SCAN at 0 K, and by O₂ at 1000 K and 1 bar, with free energies from CODATA and the NIST-JANAF tables. Any lower form of its own formula is ignored.", "The remaining notes are on the crystal's structure and ground state.", "In our tests on thirteen oxides of pentavalent V, the gap in r²SCAN was from 13% narrower than the measured one to 30% wider, and more often wider."], "caution": "The crystal's structure or ground state is in some doubt; see the notes after the results.", "values": {"host_band_gap_eV": 4.89, "p_type_limit_above_valence_band_eV": 1.8, "n_type_limit_below_conduction_band_eV": 1.07, "growth_for_these_limits": "the best for each doping"}, "structure": {"cell": {"a": 7.604, "b": 9.711, "c": 4.994, "beta": 101.29}, "sites": [["Sr", "4g", 0, 0.3012, 0], ["V", "4i", 0.2186, 0, 0.4168], ["O", "2c", 0, 0, 0.5], ["O", "4i", 0.3717, 0, 0.7096], ["O", "8j", 0.2408, 0.143, 0.2331]], "relaxed_in": "r²SCAN", "starting_structure": "a calculated one from the Alexandria database"}, "ground_state": {"method": "r²SCAN", "program": "our DFT code", "energy_above_hull_meV_per_atom": 26, "magnetic_order": "none"}, "notes_on_the_results": {"notes": ["p-type limit: 1.80 eV, counted from the valence-band top into the gap. With the Fermi level there, the O vacancy (2+) costs nothing. This is in the growth that favours p-type doping most, with chemical potentials, counted from the elements at 0 K, of −6.45 eV for Sr, −6.24 eV for V and −1.10 eV for O, in equilibrium with O₂ gas at 1000 K and 1 bar and solid Sr₃V₂O₈ from the Materials Project.", "In that growth, with the Fermi level at the valence-band top, the formation energies, in the order in which the donors would pin it, are −3.59 eV for the O vacancy (2+), −2.58 eV for interstitial Sr (2+), −2.57 eV for V on Sr (2+, spin 1/2), −3.84 eV for V on Sr (3+), −3.70 eV for the O vacancy (3+, spin 1/2), −1.53 eV for Sr on O (3+, spin 1/2), 0.32 eV for V on O (4+, spin 1/2), 1.12 eV for Sr on O (2+), 2.31 eV for V on O (3+, spin 1), 0.96 eV for interstitial Sr (+, spin 1/2), 4.26 eV for V on O (2+, spin 3/2), 4.34 eV for O on Sr (2+, spin 1), 4.91 eV for O on Sr (+, spin 1/2), 6.96 eV for V on O (+, spin 2) and 7.86 eV for O on V (+, spin 1). For the V₂O₇ vacancy (4+), interstitial V (5+), a lower form of O on Sr (2+, spin 1), O on V (3+), Sr on O (4+), a lower form of V on O (+, spin 2), a lower form of V on O (3+, spin 1), V on O (5+), V on O (7+) and a lower form of V on O (4+, spin 1/2) there is only a rough estimate from PBEsol, by which each would pin the Fermi level later. Around the O vacancy (2+), one V atom nearby moves 1.0 Å away from the site, and then has 4 O at 1.68 to 1.86 Å, while one other V atom moves 1.0 Å away from the site.", "n-type limit: 1.07 eV, counted from the conduction-band bottom into the gap. With the Fermi level there, the Sr vacancy (2−) costs nothing. This is in the growth that favours n-type doping most, with chemical potentials, counted from the elements at 0 K, of −6.07 eV for Sr, −5.28 eV for V and −1.48 eV for O, in equilibrium with solid Sr₃V₂O₈ from the Materials Project and solid Sr₂V₃O₉ from the Materials Project.", "In that growth, with the Fermi level at the conduction-band bottom, the formation energies, in the order in which the acceptors would pin it, are −2.14 eV for the Sr vacancy (2−), −1.70 eV for interstitial O (2−), 0.43 eV for the V vacancy (5−), 1.03 eV for the V vacancy (4−, spin 1/2), 0.72 eV for interstitial O (−, spin 1/2), 3.27 eV for O on V (3−), 2.17 eV for the Sr vacancy (−, spin 1/2), 4.38 eV for O on V (2−, spin 1/2), 6.97 eV for O on V (−) and 10.72 eV for V on O (−). For O on Sr (2−), O on Sr (4−) and O on V (5−) there is only a rough estimate from PBEsol, by which each would pin the Fermi level later. Around the Sr vacancy (2−), one O atom nearby moves 1.0 Å, and then has 2 V at 1.81 Å, while 2 other O atoms move 0.7 Å away from the site.", "O on Sr (4+), O on Sr (3+) and O on V (2+) are left out, since each doesn't hold that charge here, and takes electrons from the valence band or from distant atoms. The V vacancy (6−), O on V (7−), Sr on O (2−), Sr on O (−), V on O (3−) and V on O (2−) are left out, since each doesn't hold that charge here, and gives electrons to the conduction band or to distant atoms. Whether a defect holds a charge was tested only in PBEsol or r²SCAN, so a state that is left out might be held with the Fermi level between r²SCAN's band edge and HSE06's. A hole or an electron in a wide orbital that is made of a band's own states is taken to move with that band's edge from r²SCAN to HSE06. The formation energies above include that change, which is 0.70 eV for the Sr vacancy (−, spin 1/2).", "The remaining notes are on the crystal's structure and ground state.", "The crystal lies 26 meV per atom above another structure of this formula, in space group P4_1."]}, "run_times": {"this_property": ["Our DFT code, r²SCAN single point (11 atoms, 48 k-points): 9 s on 4 vCPUs (AMD EPYC).", "Our DFT code, HSE06 single point with band energies (11 atoms, 36 k-points, bands at 4 k-points): 41 s on 16 vCPUs (AMD EPYC).", "Our DFT code, r²SCAN single point with band energies (11 atoms, 135 k-points, bands at 4 k-points): 10 s on 4 vCPUs (AMD EPYC).", "Our DFT code, r²SCAN DFPT Γ-point phonons, permittivity and Born charges with their ground state (11 atoms, 48 k-points, further k-points of its own for the field's response): 23 s on 16 vCPUs (AMD EPYC).", "pydefect, finite-size charge corrections, 129 runs: 2 to 4 s each on 4 vCPUs, summing to 4.5 min.", "Its runs, timed or not, include those on the perfect crystal, and any on an element, but not those behind its hull of competing phases."]}}